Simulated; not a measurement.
{"formula": "Y2SeF4", "space_group": "R-3m", "property": "large polarons", "method": {"name": "r²SCAN, by Fröhlich's model and Feynman's solution of it, from the band masses, the Born charges and the vibrations at Γ", "program": "dft", "known_error": "In our tests on six simple semiconductors and halides, the electrons' coupling lay within 20% of the value that follows from measurements in five (listed by Devreese, arXiv:cond-mat/0004497) and was half of it in CuCl (whose measured phonon we took from memory), and holes, edges of d or f bands and compounds of Pb, Bi or Po weren't tested."}, "notes": ["Spin–orbit coupling is left out. Where an edge is made of the levels of Se, other than s levels, it can change that carrier's mass severalfold, and the other values change with the mass.", "Masses are in electron masses, at the polar phonons' energy from each band edge, and α is the Fröhlich coupling. The model leaves out short-range forces, which can trap a carrier whatever its α.", "Here k is in the reciprocal vectors of the cell that is given.", "The remaining notes are on the crystal's structure and ground state.", "The gap of a halide in r²SCAN is typically 25 to 35% too narrow, by our tests."], "caution": "Some of these results are doubtful; see the notes after them.", "structure": {"cell": {"a": 3.949, "c": 22.262}, "sites": [["Y", "6c", 0, 0, 0.2418], ["Se", "3a", 0, 0, 0], ["F", "6c", 0, 0, 0.1401], ["F", "6c", 0, 0, 0.4315]], "relaxed_in": "r²SCAN", "starting_structure": "a guess, made by putting other elements into another crystal's structure, and relaxing or resizing it with learned potentials"}, "values": {"electron_frohlich_coupling": 2.32, "electron_polaron_binding_meV": 107, "electron_polaron_mass_m_e": 0.82, "hole_frohlich_coupling": 3.81, "hole_polaron_binding_meV": 183, "hole_polaron_mass_m_e": null, "mean_longitudinal_polar_phonon_meV": 45}, "ground_state": {"method": "r²SCAN", "program": "dft", "energy_above_hull_meV_per_atom": 22, "magnetic_order": "none"}, "notes_on_the_results": {"notes": ["ε∞ is 4.10 and ε₀ is 16.2, and 1/ε∞ − 1/ε₀, as a mean over directions, is 0.182. The longitudinal polar modes that screen most lie between 33 and 57 meV.", "Electrons, at the zone-boundary point k = (0, 0, 1.5): the conductivity mass is 0.52, and α uses ⟨√m⟩² = 0.52. Summed over the polar modes, α is 2.32, and with a mean phonon of 45 meV the length √(ħ/2mω) is 12.8 Å. The polaron is bound by 107 meV, and its mass is 0.82.", "Holes, at the zone-boundary point k = (0, 0, 1.5): the conductivity mass is 1.4, and α uses ⟨√m⟩² = 1.4, over 2 bands. Summed over the polar modes, α is 3.81, and with a mean phonon of 46 meV the length √(ħ/2mω) is 7.8 Å. The polaron is bound by 183 meV, and its mass is 7.1. With the band's anisotropy, the coupling is taken to add to the polaron's mass as α = 5.56 would in a round band. The bands' mixing, which is left out, would make the polaron heavier. By direction and band, the masses run from about 0.31 to 37 or more, so one mass stands for them only roughly. The polaron's mass counts as no value, since at so strong a coupling it rises steeply with any error in α, and the carrier may trap itself."]}, "run_times": {"this_property": ["r²SCAN DFPT Γ-point phonons, permittivity and Born charges with their ground state (7 atoms, 100 k-points, further k-points of its own for the field's response): 57 s on 4 vCPUs (Intel Xeon).", "r²SCAN single point with band energies (7 atoms, 100 k-points, bands at 56 k-points): 14 s on 4 vCPUs (Intel Xeon).", "Together these used 4.7 vCPU-minutes."]}}